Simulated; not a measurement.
{"what": "the O 1s, Ti 2p and N 1s XPS lines at a defect", "defect": "interstitial O", "place": "1.8 Å from the electrode's outer plane at interface 2", "stack": "amorphous Ta₂O₅ between TiN(001) electrodes with 5.2 more O per nm²", "series": ["XPS lines: Interstitial O, in a stack of amorphous Ta₂O₅ between TiN(001) electrodes with 5.2 more O per nm², by its depth", "XPS lines: Interstitial O at the interface, for amorphous Ta₂O₅ between electrodes, by the electrode"], "model": "The clean cell has 282 atoms and an area of 116 Å², with sides of 10.8 and 10.8 Å. It repeats the electrode and the oxide with no vacuum, so it's a shorted capacitor with two interfaces, whose outer planes of metal are 21.3 Å apart. The electrode is 5 atomic planes of rock-salt TiN(001). It has r²SCAN's lattice. The oxide has 6 O atoms beyond its formula for each interface. So thin a glass lies partly in layers along the electrodes. The learned potential PET-MAD melted the oxide and cooled it over 19 ps to its bulk's density, with springs that kept the electrode whole and the layers from mixing. r²SCAN took the lowest of 3 such stacks, tried 28 local disturbances on it (none of the last round lowered it by over 0.06 eV), and relaxed its atoms and period. It is one model, and a real interface has many structures. A barrier comes from a straight line through the oxide's inner potentials, extended towards the metal, though in a glass they can bend. ", "method": "XPS binding energies by ΔSCF in VASP 6.6.1, with plane waves to 420 eV and PAW potentials, in the meta-GGA r²SCAN, the meta-GGA LAK and the GGA PBEsol, each self-consistent. A binding energy is the total energy with one core electron taken from one atom, less the ground state's, with the atoms held. The valence electrons relax about the hole. The hole is spherical and has no spin, and the other core electrons are frozen, so there are no multiplets, spin–orbit splittings, satellites or widths. The structures were relaxed beforehand in our DFT code's r²SCAN. The runs have the one k-point (¼, ¼, 0), 0.2 eV of Gaussian smearing and no spin. The electron goes to the Fermi level, so the cell stays neutral. The hole's periodic images are removed by this study's own model of a Gaussian charge between grounded plates, with the oxide's calculated optical permittivity. The metal's electrons screen the hole, partly on its own atom, whose gain is counted in the bands within about 1 eV of the Fermi level. Holes are made only in the metal and within about 5.5 Å of it, since in so small a cell a further one and its images can pull the oxide's conduction band down to the Fermi level. The defect has the lowest form that a search found near its site, from starts that were built by rule or proposed by learned potentials. It's named as it was built, and its bonds show what it became. Only a few of the added and near atoms have a hole. Most near ones were picked for a bond to an added atom or for the largest change of their potential in our DFT code, so they aren't typical. The Fermi level sets its charge. Its own images are removed by that model too, with the static permittivity and a charge that is fitted to the far atoms' levels. The PAW files are N, O, Ta_sv_GW and Ti_sv. Where mixing didn't settle, a run went on by direct minimisation, and any error from FEXCP is that first try's.", "known_errors": "Against measurements, this study's HSE06 values (r²SCAN's at metals) were off on average by 0.32 eV (28.4%) in 55 shifts of atoms at interfaces or defects (with the right sign in 50 of the 51 of 0.3 eV or more), 0.33 eV (12.1%) in 16 shifts between layers (with the right sign in 16 of the 16 of 0.3 eV or more) and 0.42 eV (42% of a typical shift of 1 eV) in 38 lines counted from another element's or from a metal's Fermi level. Our marks are 25% with nine right signs in ten for each of the first two groups, and 0.5 eV for the third. By those, the first misses. Without GeO₂'s values, whose miss led us to change Ge's PAW file, the first group was 0.29 eV (26.6%) off, and the first misses. 49 more measured values have no calculated one. A measured peak's assignment to a bonding is itself often inferred, and some were measured on another shell, as Ga's and Ge's 3d. Of the shifts in the first two groups, O's 12 were 0.50 eV (32.1%) off. As a test of the frozen core, HSE06's shifts between gas molecules were set against all-electron ΔSCF in PySCF: O 1s was, on average over 15 shifts, 0.02 eV (1%) off; Ti 2p was, in one shift, 0.29 eV (7%) too large; N 1s was, on average over 5 shifts, 0.07 eV (2%) off. The oxide's binding energies include this model's interface dipole, and are probably too high: against 18 measurements, such stacks' barriers for electrons in our DFT code's HSE06 were 0.8 eV off on average (25%) with oxidised interfaces and 1.3 eV (42%) with stoichiometric ones, mostly too low. In r²SCAN, in two stacks on Ru, a 4 × 4 mesh of k-points lowered the metal's line by 0.12 to 0.13 eV, which can be most of a metal atom's shift, and six of the oxide's by up to 0.06 eV (6% of a shift of 1 eV). In four stacks, twice the area moved eight of the oxide's lines by −0.07 to +0.12 eV. It raised most those whose hole draws part of an electron into the oxide, as happens where the barrier is low. ", "notes": ["With the defect, Ti25 lies 2.5 Å from its own site in the clean stack; 7 bonds beyond the defect's own atoms have formed or broken, so the changes include a rearrangement of the stack.", "A hole within 3.5 Å of the metal can take much of an electron from it. Its value is then that of this well-screened state, which lies up to about 1 eV under the poorly screened one, may hold only part of the line's intensity, and doesn't count in a mean line. That is so in r²SCAN, LAK and PBEsol for Ti25 with the defect."], "conventions": "A shift is positive where the binding energy is higher, and counts from a layer's mean line in the clean stack: O 1s from that of the amorphous Ta₂O₅ and Ti 2p and N 1s from that of the electrode. A mean line is that of the layer's regular inner atoms, with their mean initial state and the mean screening of up to three of them. In the oxide they are those 3 to 5.5 Å from the metal, which screens them more than it would a thick film, and so unevenly that this zero is uncertain by a few tenths of an eV. A shift's initial-state part is that of the core's Kohn–Sham level in the ground state, and its final-state part is the rest, which comes from how the hole is screened. Each binding energy is calculated as a difference from the same line in a gas, and put on an absolute scale by the measured O 1s at 539.9 eV in H₂O (as given in Huang, J. Chem. Theory Comput., 20, 7990, 2024), Ti 2p₃/₂ at 465.4 eV in TiCl₄ (as given in Kahk, Faraday Discuss., 236, 364, 2022) and N 1s at 405.56 eV in NH₃ (as given in Huang, J. Chem. Theory Comput., 20, 7990, 2024). A shift uses no measured value. Bader charges are our DFT code's, in r²SCAN, without the hole. Atoms keep their numbers in the clean stack. A depth counts from the plane that divides two layers, which an interface's own atoms can lie on either side of. Added atoms follow the last. A change is an atom's binding energy with the defect, less its own in the clean stack. Places in Å count from the defect's centre, with z across the layers.", "mean_lines_of_the_clean_stack": [{"line": "Ti 2p", "layer": "electrode", "inner_atoms": 13, "of_which_a_hole_counts_in_the_mean": 1, "shift_eV": "the zero", "Ti 2p₃/₂ binding energy from the Fermi level, eV": {"r²SCAN": 455.05, "LAK": 454.92, "PBEsol": 455.5}, "standard_deviation_of_their_initial_state_shifts_in_PBEsol_eV": 0.02}, {"line": "N 1s", "layer": "electrode", "inner_atoms": 13, "of_which_a_hole_counts_in_the_mean": 1, "shift_eV": "the zero", "N 1s binding energy from the Fermi level, eV": {"r²SCAN": 397.26, "LAK": 397.21, "PBEsol": 397.47}, "standard_deviation_of_their_initial_state_shifts_in_PBEsol_eV": 0.02}, {"line": "O 1s", "layer": "amorphous Ta₂O₅", "inner_atoms": 31, "of_which_a_hole_counts_in_the_mean": 3, "shift_eV": "the zero", "O 1s binding energy from the Fermi level, eV": {"r²SCAN": 530.4, "LAK": 530.43, "PBEsol": 530.49}, "standard_deviation_of_their_initial_state_shifts_in_PBEsol_eV": 0.34, "part of the line that is screening by the other layers, in the continuum model, eV": -0.33}], "the_same_atoms_in_the_clean_stack": [{"atom": "Ti25", "place": "in the electrode's outer plane at interface 2", "bonds_angstrom": {"O148": 1.825, "N7": 2.089, "N18": 2.104, "N17": 2.158, "N23": 2.169, "N47": 2.332}, "bader_charge": 2.07, "Ti 2p shift, eV": {"r²SCAN": 1.08, "LAK": 1.14, "PBEsol": 0.9}, "parts_of_PBEsol's_shift_eV": {"initial_state": 0.64, "final_state": 0.26}, "Ti 2p₃/₂ binding energy from the Fermi level, eV": {"r²SCAN": 456.13, "LAK": 456.06, "PBEsol": 456.4}}, {"atom": "Ti12", "place": "in the electrode's outer plane at interface 2", "bonds_angstrom": {"N30": 1.94, "N18": 2.095, "N2": 2.099, "N7": 2.1, "N8": 2.126}, "bader_charge": 1.92, "Ti 2p shift, eV": {"r²SCAN": 0.38, "LAK": 0.42, "PBEsol": 0.29}, "parts_of_PBEsol's_shift_eV": {"initial_state": 0.23, "final_state": 0.06}, "Ti 2p₃/₂ binding energy from the Fermi level, eV": {"r²SCAN": 455.43, "LAK": 455.34, "PBEsol": 455.79}}, {"atom": "N18", "place": "in the electrode's outer plane at interface 2", "bonds_angstrom": {"Ti50": 2.087, "Ti12": 2.095, "Ti22": 2.096, "Ti25": 2.104, "Ti21": 2.157}, "bader_charge": -1.66, "N 1s shift, eV": {"r²SCAN": -0.76, "LAK": -0.79, "PBEsol": -0.72}, "parts_of_PBEsol's_shift_eV": {"initial_state": -0.62, "final_state": -0.1}, "N 1s binding energy from the Fermi level, eV": {"r²SCAN": 396.5, "LAK": 396.42, "PBEsol": 396.75}}], "with_the_defect": [{"place": "1.8 Å into the amorphous Ta₂O₅ from the electrode's outer plane at interface 2", "new_bonds_angstrom": {"Ti12–O283": 1.81, "Ti25–O182": 2.07, "Ti25–O282": 1.92, "Ti25–O283": 1.82}, "broken_bonds_angstrom": {"N17–Ti25": 4.6, "N18–Ti25": 3.61, "N23–Ti25": 3.64, "Ti25–N47": 4.55, "Ta146–O282": 3.03}, "atoms_with_a_hole": [{"atom": "O283", "which": "added", "place": "1.8 Å into the amorphous Ta₂O₅ from the electrode's outer plane at interface 2", "bonds_angstrom": {"Ti12": 1.809, "Ti25": 1.817}, "bond_angles_degrees": [102], "bader_charge": -1.04, "O 1s shift, eV": {"r²SCAN": -0.96, "LAK": -0.98, "PBEsol": -0.93}, "parts_of_PBEsol's_shift_eV": {"initial_state": -0.08, "final_state": -0.85}, "O 1s binding energy from the Fermi level, eV": {"r²SCAN": 529.45, "LAK": 529.45, "PBEsol": 529.56}, "its_gain_of_electrons_with_the_hole_in_r²SCAN": 0.01}, {"atom": "Ti25", "which": "bonded to the added O", "place": "1.9 Å into the amorphous Ta₂O₅ from the electrode's outer plane at interface 2", "bonds_angstrom": {"O283": 1.817, "O282": 1.917, "N7": 1.949, "O148": 1.953, "O182": 2.065}, "bader_charge": 2.25, "Ti 2p shift, eV": {"r²SCAN": 1.53, "LAK": 1.61, "PBEsol": 1.28}, "parts_of_PBEsol's_shift_eV": {"initial_state": 0.78, "final_state": 0.5}, "Ti 2p₃/₂ binding energy from the Fermi level, eV": {"r²SCAN": 456.58, "LAK": 456.53, "PBEsol": 456.78}, "its_gain_of_electrons_with_the_hole_in_r²SCAN": 0.93, "change_eV": {"r²SCAN": 0.45, "LAK": 0.47, "PBEsol": 0.38}, "parts_of_PBEsol's_change_eV": {"initial_state": 0.14, "final_state": 0.24}}, {"atom": "Ti12", "which": "bonded to the added O", "place": "in the electrode's outer plane at interface 2", "bonds_angstrom": {"O283": 1.809, "N18": 2.038, "N2": 2.066, "N30": 2.209, "N7": 2.211, "N8": 2.234}, "bader_charge": 2.06, "Ti 2p shift, eV": {"r²SCAN": 0.89, "LAK": 0.96, "PBEsol": 0.73}, "parts_of_PBEsol's_shift_eV": {"initial_state": 0.37, "final_state": 0.36}, "Ti 2p₃/₂ binding energy from the Fermi level, eV": {"r²SCAN": 455.95, "LAK": 455.87, "PBEsol": 456.23}, "change_eV": {"r²SCAN": 0.51, "LAK": 0.53, "PBEsol": 0.44}, "parts_of_PBEsol's_change_eV": {"initial_state": 0.14, "final_state": 0.3}}, {"atom": "N18", "which": "2.8 Å from the defect's centre", "place": "in the electrode's outer plane at interface 2", "bonds_angstrom": {"Ti50": 1.952, "Ti22": 2.009, "Ti21": 2.029, "Ti12": 2.038}, "bader_charge": -1.51, "N 1s shift, eV": {"r²SCAN": -1.38, "LAK": -1.43, "PBEsol": -1.34}, "parts_of_PBEsol's_shift_eV": {"initial_state": -1.22, "final_state": -0.12}, "N 1s binding energy from the Fermi level, eV": {"r²SCAN": 395.88, "LAK": 395.78, "PBEsol": 396.14}, "change_eV": {"r²SCAN": -0.61, "LAK": -0.63, "PBEsol": -0.62}, "parts_of_PBEsol's_change_eV": {"initial_state": -0.6, "final_state": -0.02}}], "near_atoms_angstrom": {"O283": [0.0, 0.0, 0.0], "Ti12": [-0.16, 0.31, 1.78], "Ti25": [0.38, -1.78, -0.04], "O282": [-1.49, -2.18, -0.05], "N7": [0.18, -1.87, 1.89], "O148": [2.23, -1.58, -0.63], "N18": [1.8, 0.8, 2.05], "O278": [1.3, 2.59, -0.13], "N8": [-2.32, -0.2, 1.97], "N2": [-0.68, 2.31, 1.92], "O176": [-1.68, 0.27, -2.6], "O186": [-2.79, 1.35, -0.24], "Ti19": [-1.92, -2.31, 1.68], "O213": [0.54, 1.82, -2.96], "Ta146": [-3.17, -0.15, -1.54], "Ti22": [1.39, 2.75, 1.76], "Ti13": [-2.71, 1.81, 1.47]}, "PBEsol's initial-state changes of the near atoms' lines, with no hole, eV": {"Ti12 2p": 0.14, "Ti25 2p": 0.14, "O282 1s": 0.1, "N7 1s": -0.05, "O148 1s": -0.24, "N18 1s": -0.6, "O278 1s": -0.04, "N8 1s": -0.07, "N2 1s": -0.07, "O176 1s": -0.05, "O186 1s": 0.01, "Ti19 2p": 0.01, "O213 1s": 0.01, "Ta146 4f": -0.03, "Ti22 2p": -0.25, "Ti13 2p": 0.03}}], "agreement_of_the_functionals_on_the_changes": {"margin": 0.1, "all methods": {"on_each_atom's_sign": {"agree": 3, "disagree": 0}, "on_each_pair's_order": {"agree": 2, "disagree": 0, "too_close_to_tell": 1}}, "LAK against r²SCAN": {"on_each_atom's_sign": {"agree": 3, "disagree": 0}, "on_each_pair's_order": {"agree": 2, "disagree": 0, "too_close_to_tell": 1}, "mean_difference": 0.00667, "mean_absolute_difference_as_percent_of_the_mean_size": 3.8, "mean_absolute_difference_in_changes_between_atoms_as_percent_of_their_mean_size": 3.6}, "PBEsol against r²SCAN": {"on_each_atom's_sign": {"agree": 3, "disagree": 0}, "on_each_pair's_order": {"agree": 2, "disagree": 0, "too_close_to_tell": 1}, "mean_difference": -0.05, "mean_absolute_difference_as_percent_of_the_mean_size": 9.6, "mean_absolute_difference_in_changes_between_atoms_as_percent_of_their_mean_size": 5.4}}, "median minutes for one hole on 32 CPUs, with each functional starting from the last one's orbitals": {"PBEsol": 15.1, "r²SCAN": 10.0, "LAK": 10.6}, "run_times": ["single points of the ground state in VASP, in PBEsol, then r²SCAN, then LAK, 2 runs (282 to 283 atoms): 2,340 to 2,547 s each on 32 vCPUs (AMD EPYC).", "single points with a core hole in VASP, in PBEsol, then r²SCAN, then LAK, 12 runs (282 to 283 atoms): 1,241 to 3,038 s each on 32 vCPUs (AMD EPYC, Intel Xeon)."]}